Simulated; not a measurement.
{"fragment": "Co(CH2CHCH)(CO)3", "formula": "CoC6H4O3", "covered_by": "CO*, 6 in the cell, or 3.8 a nm²", "face": "CoSi(100)", "about": "Part of a network of reactions for the thermal atomic layer deposition of CoSi on itself. The slab was cut from the crystal at rev-vdW-DF2's lattice (a = 4.419 Å), and is 7.5 Å thick, with its lowest 50% of atoms held and Co and Si outermost. In rev-vdW-DF2 it had the lowest surface energy, by only 1 to 3%, of 29 endings of 6 low-index faces that aren't polar, each in its smallest cell, at chemical potentials midway between those of the film's equilibria with its two neighbouring solids. In rev-vdW-DF2's tests of this slab with Cl, CO and an adatom, a finer k-mesh than the energies' moved an energy of adsorption by up to 0.008 eV (0.5%), a wider cell (where the site was the same) by 0.005 eV (0.3%), and more held layers by 0.01 eV (0.7%), where the percentages are of those energies' mean size. The clean slab has no moment in rev-vdW-DF2, but r²SCAN+rVV10 has a magnetic state that is 20 meV an atom lower, which isn't used.", "method": "Plane-wave PAW DFT in our DFT code. rev-vdW-DF2 made the structures and vibrations, from starts that learned potentials proposed, and r²SCAN+rVV10, optB88-vdW and RPBE are single points on those structures. optB88-vdW is close kin to rev-vdW-DF2, so their agreement shows little. RPBE has no dispersion, so it binds large fragments too weakly, to the slab and to each other. A star marks what is adsorbed. Energies are electronic, with no zero-point energy unless they say so. PET-MAD ran with D3 dispersion. The slab is Co64Si64, with its lowest 64 atoms held, in a cell of 1.56 nm² by 25 Å, with a dipole correction. Its k-mesh is 2×2 shifted for structures and 2×2 shifted for energies, which are extrapolated from a Gaussian smearing of 0.2 eV. Each energy had a search for lower electronic states. rev-vdW-DF2's also tested for a magnet, and the other methods have spin only where it found one. In a bond or a structure the slab's atoms are marked (s) and the layer's (l), and z is from the slab's highest atom under the layer alone. Atoms count as bonded within 1.22 times the sum of their covalent radii plus 0.1 Å, and hollows of different stacking aren't told apart. Wavenumbers are with the slab held still, so by the reduced mass the stretch of a bond to one of its atoms is too low, by up to about half where that atom is much the lighter. The layer is held still too, so the stretch of a heavy atom's bond to one of its light atoms can be several times too low. The layer's copies are spectators, and whatever the equation names is added to them. Every structure has that same count, which stay whole on the slab but are arranged anew, and its energy is taken against the layer alone, as its own search arranged it, which needn't be the lowest way. What is added can squeeze the spectators into the rest of a small cell, which can cost more than on a wide face at this coverage. Only a metal atom that is added, bare or in a complex, may bond to spectators, and not if one of its ligands is their like. Any other bond to one counts as another species, and so as another step. Whether such a layer would form, or last at a process's temperature, isn't tested here.", "the_layer_alone_in_rev-vdW-DF2": {"copies_by_their_bonds": {"C to 1 Co": 6}}, "known_errors": ["Against 9 binding energies of H, O and small molecules on Ru, Rh and Ir, derived from measurements, the mean absolute error was 0.33 eV (29% of the mean size) in rev-vdW-DF2, 0.49 (43%) in r²SCAN+rVV10, 0.33 (29%) in optB88-vdW and 0.29 (25%) in RPBE. In rev-vdW-DF2, all of them were too strong. RPBE's error is mostly that of NH₃ and two alkanes, which it binds too weakly or not at all. In rev-vdW-DF2, 7 differences between them of over 0.2 eV (0.61 on average) were 25% off, and 100% had the right sign. So rev-vdW-DF2 missed our pass mark (0.2 eV and 25%, with differences under 50% off and 85% right in sign). Trends between faces are barely tested. No measured case had a halogen, a precursor or a large ligand, or was on Mo or a compound.", "In all 26 whole reactions that were checked against tabulated enthalpies (of metal halides, carbonyls and RuO₄), all four methods put the way from the gaseous precursor to the film too far uphill, by a mean 1.6 to 1.9 eV a molecule (47% to 57% of the mean size). Their spread doesn't show this error, and how it's shared among the steps is unknown.", "That check is of clean faces. Among spectators only two values were checked, water's binding among O on Ru and CO's barrier to burning among O on Rh (with 0.44 of a layer, against the measured 0.5), and the mean absolute error was 0.18 eV (20% of the mean size) in rev-vdW-DF2, 0.33 (37%) in r²SCAN+rVV10, 0.18 (21%) in optB88-vdW and 0.27 (30%) in RPBE. These are too few for a pass.", "A lower arrangement may exist. A fragment that is no step's reactant has seldom had such a start.", "Of 161 random states and tops on covered faces, a search twice as long from another seed found one lower by over 0.1 eV for 29 (18%), by 1.12 eV at most, and only a higher one for 25. It found one for 1 of the 2 that had none.", "In 14 random cases with no spin in the narrower cells, VASP's r²SCAN+rVV10 gave the saddles' heights over their two ends within 0.008 eV of this program's on average (1.0% of their mean size), and 0.04 eV at worst."], "search": "The learned potential PET-MAD relaxed 72 starts, and then 32 changes to the lowest. Some were set aside, as it broke up (13 starts). Another learned potential relaxed the lowest again. DFT relaxed 2 of the proposed structures.", "reaction": "Co(solid) + 6 CH4(g) + 3 H2O(g) → Co(CH2CHCH)(CO)3* + 13 H2(g)", "its_energy_eV": {"covered": {"rev-vdW-DF2": 6.9, "r²SCAN+rVV10": 7.98, "optB88-vdW": 6.61, "RPBE": 9.39, "range": "2.78 eV, 36% of their mean size (1.37 eV without RPBE)", "signs": "agree"}, "clean": {"rev-vdW-DF2": 6.97, "r²SCAN+rVV10": 8.05, "optB88-vdW": 6.77, "RPBE": 9.38}}, "rise_from_the_clean_face_eV": {"rev-vdW-DF2": -0.07, "r²SCAN+rVV10": -0.07, "optB88-vdW": -0.16, "RPBE": 0.01, "range": "0.17 eV, of values near zero (0.09 eV without RPBE)", "signs": "too near zero to tell"}, "in_rev-vdW-DF2": {"bonded": "Co to 1 Co and 1 Si; C to 1 Co and 1 Si; C to 1 Co (×3)", "bonded_on_the_clean_face": "Co to 2 Co and 3 Si; C to 1 Si; C to 1 Co (×3); C to 1 Co and 1 Si; O to 1 Co", "bonds_to_the_slab_Å": {"Co1–Si(s)": [2.23], "Co1–Co(s)": [2.52], "C2–Co(s)": [2.12], "C2–Si(s)": [2.22], "C4–Co(s)": [2.04], "C6–Co(s)": [2.14], "C13–Co(s)": [1.85]}, "own_bonds_Å": {"Co1–C2": 2.05, "C2–C4": 1.42, "C4–C6": 1.41, "Co1–C9": 1.8, "C9–O10": 1.15, "Co1–C11": 1.75, "C11–O12": 1.15, "Co1–C13": 2.01, "C13–O14": 1.18}, "bader_charge_e": -0.7, "bader_charges_e": {"Co1": 0.42, "C2": -0.44, "C4": -0.07, "C6": -0.14, "C9": 0.92, "O10": -1.11, "C11": 0.98, "O12": -1.09, "C13": 0.74, "O14": -1.11}, "work_function_eV": {"the_layer_alone": 5.58, "with_it": 5.57}, "wavenumbers_cm-1": "51 59 73 79 92 102 118 144 189 205 246 299 323 353 369 377 414 458 463 475 484 514 526 556 593 750 887 930 976 991 1094 1205 1267 1388 1463 1811 1985 2027 2992 3009 3054 3143", "to_the_nearest_spectators_Å": ["H3–C(l) 2.71", "H7–C(l) 2.79", "O12–O(l) 3.09"], "structure_Å": "Co1 0.00 0.00 1.77; C2 0.56 -1.97 1.73; H3 -0.23 -2.71 1.92; C4 1.84 -2.45 2.14; H5 1.90 -3.46 2.56; C6 3.02 -1.74 1.86; H7 3.04 -0.65 1.92; H8 3.98 -2.22 2.05; C9 1.31 0.79 2.72; O10 2.07 1.28 3.43; C11 -1.14 -0.48 3.01; O12 -1.85 -0.82 3.85; C13 -0.97 1.76 1.65; O14 -1.13 2.64 2.42; Si(s) -0.43 -1.16 -0.08; Co(s) -1.34 1.13 -0.04; Co(s) 1.90 -2.23 0.11; C(l) -1.20 -5.23 1.75; C(l) 5.15 1.16 1.72; O(l) -4.52 -2.04 2.90"}, "run_times": ["a search for a fragment's layers with the learned potential PET-MAD (192 atoms): 13,834 s on 16 vCPUs (Intel Xeon).", "anneals by molecular dynamics, and relaxations with a learned potential, and not DFT (140 atoms): 121 s on one shared H100.", "relaxations with a learned potential, and not DFT, 2 runs (140 to 154 atoms): 1 to 2 s each on one shared H100.", "rev-vdW-DF2 relaxation of a slab in our DFT code, 6 runs (140 to 154 atoms): 187 to 1,493 s each on 16 vCPUs (AMD EPYC, Intel Xeon).", "rev-vdW-DF2 single point on a slab in our DFT code, with a search for lower electronic states, 3 runs (140 to 154 atoms): 182 to 3,094 s each on 16 vCPUs (Intel Xeon).", "a search for a fragment's poses with the learned potential PET-MAD (142 atoms): 1,610 s on 16 vCPUs (AMD EPYC).", "a search for a fragment's poses among spectators with the learned potential PET-MAD (154 atoms): 1,190 s on 16 vCPUs (Intel Xeon).", "r²SCAN+rVV10 single point on a slab in our DFT code, with a search for lower electronic states, 2 runs (140 to 154 atoms): 286 to 664 s each on 16 vCPUs (AMD EPYC, Intel Xeon).", "optB88-vdW single point on a slab in our DFT code, with a search for lower electronic states, 2 runs (140 to 154 atoms): 124 to 170 s each on 16 vCPUs (Intel Xeon).", "RPBE single point on a slab in our DFT code, with a search for lower electronic states, 2 runs (140 to 154 atoms): 95 to 136 s each on 16 vCPUs (AMD EPYC, Intel Xeon).", "rev-vdW-DF2 force constants of an adsorbate by finite differences in our DFT code, 3 runs (154 atoms): 1,642 to 2,367 s each on 16 vCPUs (AMD EPYC, Intel Xeon)."]}